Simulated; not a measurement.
{"formula": "Sr2Au3Ga2", "space_group": "Cmcm", "property": "relaxed structure and formation energy", "method": {"name": "r²SCAN", "program": "our DFT code", "known_error": "On alloys and other crystals with few anions or none in our tests, it missed measured formation enthalpies by 0.05 eV per atom and volumes by 1.5% on average. Its competing phases and elements may have used any of our builds. Put on one zero, their energies agreed within 0.13 meV per atom in nine of ten, but about one magnetic run in fifty ended in another state."}, "notes": ["A learned potential took the relaxation's first steps, and DFT finished it. No distortion of lower symmetry was looked for, except any that an order of spins or orbitals brings, so the crystal may be unstable against one.", "The values with spin–orbit coupling rest on a further run, with no atom moved. All the others leave it out. In our tests on six compounds, our DFT code and VASP differed by 0.01 eV per atom on average in the coupling's effect on the formation energy.", "The hull is built from a list of measured and predicted phases of these elements, in the same method. Most of those were relaxed by a learned potential and then loosely by DFT, which in a few left the potential's cell as it was.", "In our tests the cohesive energies of 22 transition metals missed by 0.4 eV per atom on average, and a compound carries its elements' errors in proportion.", "The states at the Fermi level are averaged over about 0.1 eV.", "A label such as Sr1 counts that element's sites, in the structure's order.", "The formation energy is relative to fcc Sr (ferromagnetic in r²SCAN, unlike the real metal; the moments lower that metal by about 8 meV per Sr atom), fcc Au and α-Ga.", "Our list of phases has no other structure of this formula, so none was compared."], "structure": {"cell": {"a": 4.379, "b": 19.802, "c": 7.514}, "sites": [["Sr", "4c", 0, 0.0544, 0.25], ["Sr", "4c", 0, 0.844, 0.25], ["Au", "4c", 0, 0.221, 0.25], ["Au", "8f", 0, 0.4344, 0.0568], ["Ga", "8f", 0, 0.3076, 0.5616]], "relaxed_in": "r²SCAN", "before_relaxation": {"source": "a calculated one from the Alexandria database", "space_group": "Cmcm", "cell": {"a": 4.467, "b": 20, "c": 7.545}, "sites": [["Sr", "4c", 0, 0.0529, 0.25], ["Sr", "4c", 0, 0.8429, 0.25], ["Au", "4c", 0, 0.2201, 0.25], ["Au", "8f", 0, 0.434, 0.0565], ["Ga", "8f", 0, 0.3075, 0.5608]]}}, "values": {"formation_energy_eV_per_atom": -0.698, "energy_above_hull_meV_per_atom": 12, "cohesive_energy_eV_per_atom": 3.49, "band_gap_eV": 0.0, "states_at_fermi_level_per_eV_per_atom": 0.37, "unenhanced_sommerfeld_coefficient_mJ_per_K2_per_mol_of_atoms": 0.88, "density_g_per_cm3": 9.23, "volume_Å3_per_atom": 23.27, "magnetic_order": "none", "formation_energy_with_spin_orbit_eV_per_atom": -0.709, "band_gap_with_spin_orbit_eV": 0.0, "states_at_fermi_level_with_spin_orbit_per_eV_per_atom": 0.39, "dimensions_of_bonding": 3, "is_polar": false, "nearest_neighbours_Å": {"Au–Ga": 2.66, "Sr–Au": 3.18}, "neighbours": {"Sr1": "9 Au (4 at 3.19, 1 at 3.30 and 4 at 3.54 Å)", "Sr2": "6 Au (4 at 3.18 and 2 at 3.28 Å) and 6 Ga (4 at 3.29 and 2 at 3.32 Å)", "Au1": "6 Ga (4 at 2.67 and 2 at 2.90 Å) and 3 Sr (2 at 3.28 and 1 at 3.30 Å)", "Au2": "1 Ga at 2.66 Å, 2 Au at 2.74 and 2.90 Å and 6 Sr (2 at 3.18, 2 at 3.19 and 2 at 3.54 Å)", "Ga": "4 Au (1 at 2.66, 2 at 2.67 and 1 at 2.90 Å), 3 Ga (1 at 2.83 and 2 at 3.29 Å) and 3 Sr (2 at 3.29 and 1 at 3.32 Å)"}, "lowest_mixture_of_other_formulas": [{"formula": "SrAuGa", "space_group": "Imm2", "share_of_atoms": 0.429, "formation_energy_eV_per_atom": -0.726, "structure_is_from": "OQMD"}, {"formula": "SrAu2Ga2", "space_group": "P4/nmm", "share_of_atoms": 0.357, "formation_energy_eV_per_atom": -0.64, "structure_is_from": "the Materials Project"}, {"formula": "SrAu2", "space_group": "Imma", "share_of_atoms": 0.214, "formation_energy_eV_per_atom": -0.793, "structure_is_from": "the Materials Project"}], "energy_above_that_mixture_meV_per_atom": 12}, "notes_on_the_results": {"notes": ["The relaxed crystal is itself among the listed phases, one from Alexandria.", "No lower state came from starting with parallel spins."]}, "run_times": {"relaxation_and_ground_state": ["The learned potential PET-MAD, first guess at the structure, which DFT may not use (14 atoms): 14 s on 4 vCPUs (AMD EPYC).", "Our DFT code, r²SCAN single point, 2 runs (14 atoms): 15 s (135 k-points, light settings) and 17 s (36 k-points, spin-polarised) on 4 vCPUs (AMD EPYC).", "Our DFT code, r²SCAN single point, 3 runs (14 atoms): from 11 s (135 k-points, spin-polarised, light settings) to 12 s (320 k-points) on 16 vCPUs (AMD EPYC), summing to 34 s.", "Our DFT code, r²SCAN relaxation (14 atoms, 120 k-points, 5 steps): 16 s on 16 vCPUs (AMD EPYC).", "Our DFT code, r²SCAN single point with band energies (14 atoms, 162 k-points, bands at 155 k-points): 20 s on 16 vCPUs (AMD EPYC).", "Our DFT code, r²SCAN single point with density of states (14 atoms, 80 k-points, 640-point k-mesh for the density of states): 16 s on 16 vCPUs (AMD EPYC).", "Our DFT code, r²SCAN+SOC single point with density of states (14 atoms, 80 k-points, 640-point k-mesh for the density of states): 65 s on 16 vCPUs (AMD EPYC).", "Together these used 43 vCPU-minutes."]}}